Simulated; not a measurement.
{"material": "amorphous SiO₂/largely crystalline HfO₂ with an oxide layer of 50% Be and 50% Tm", "family": "dipole layers between amorphous silica and largely crystalline hafnia", "design": {"dopant": "Be", "codopant": "Tm", "share": 50}, "added_cations_1e14_per_cm2": {"Be": 3.63, "Tm": 3.63}, "method": "Learned potentials made this structure. NEP89 quenched the two films, and PET-MAD relaxed them, and then, with every mass set to 25 u, melted the middle of the stack at 5000 K, held it at 3200 K for 4.5 ps, cooled it to 1400 K in 9 ps and then to 100 K, and relaxed it. r²SCAN in our DFT code at 500 eV (PAW, Γ point, dipole correction) then relaxed it for up to 12 steps, towards 0.12 eV/Å. Atoms tagged 0 stayed where the potentials put them, and those tagged 2 moved as one body. The undoped stacks' and crystalline oxides' values were calculated beforehand in our DFT code, with the same PAW files. A threshold shift is the vacuum step of a blank, which is the same stack with a layer of HfO₂, less this stack's. The learned potential is poor for open 4f shells, so it melted Lu in place of Tm, and only the DFT relaxation tells the two apart. There Tm is trivalent, with its 4f electrons held in the core, so their levels are left out of the gap.", "check_against_measurements": "This method missed its check: for six elements, differences between mean shifts were 0.32 V off, where 0.25 was allowed and predicting no change gives 0.44. That supports a large change's direction, and not its size. The other quantities are unchecked. No measured shift was compared for Be. No measured shift was compared for Tm.", "limits": "There is no silicon channel, gate metal or fixed charge, and the layer was put at the interface by hand. The potentials have no explicit long-range electrostatics. PET-MAD's energies favour large dipoles more than r²SCAN's do, so it probably exaggerates differences between layers. The slab's free faces can set its gap. The melt's height is fixed by an assumed volume for each oxide, which the added thickness mostly repeats.", "note": "This is one small glass. Its step scatters from glass to glass by 0.6 to 1.2 V, depending on the layer, so only the mean of many is a prediction. A state's shares are as our DFT code divides it among the atoms, and another division would give other shares.", "caution": "Some of these results are doubtful; see the notes after them.", "zero_of_the_shifts": "The blank only adds HfO₂ to HfO₂, which should shift nothing, yet its vacuum step lies 0.26 ± 0.05 V from that of the stack with no layer, for an unknown cause. So the zero of these shifts is unsure by about that much, and those from the blank were mostly more negative than the measured ones. This layer's mean shift is negative from the blank and positive from the stack with no layer, so the calculation doesn't show which way it moves a threshold.", "threshold_shift_of_all_cells_V": {"mean": -0.06, "standard_error": 0.083, "cells": 127, "mean_from_the_stack_with_no_layer": 0.203}, "r2SCAN": {"vacuum_step_hafnia_less_silica_eV": -2.307, "slab_gap_eV": 3.522, "highest_filled_state_shares": {"O": 0.95, "Si": 0.02, "Hf": 0.0, "Tm": 0.01, "Be": 0.02}, "lowest_empty_state_shares": {"O": 0.4, "Si": 0.0, "Hf": 0.6, "Tm": 0.0, "Be": 0.0}, "threshold_shift_V": 0.719, "largest_force_left_eV_per_angstrom": 0.059, "dopants": {"Be": {"effective_coordination_number": 3.16, "oxygen_bond_angstrom": 1.58, "share_of_its_oxygens_on_Si": 0.33, "share_of_its_oxygens_on_Hf": 0.83}, "Tm": {"effective_coordination_number": 4.93, "oxygen_bond_angstrom": 2.193, "share_of_its_oxygens_on_Si": 0.45, "share_of_its_oxygens_on_Hf": 0.59}}, "Si_O_Si_bridges": 40, "oxygens_on_one_Si": 16, "O_O_bonds": 0}, "structure_from_the_learned_potentials": {"cell_angstrom": [10.5, 10.5, 28.0], "elements": "O Si O O Si O O O O O O O Si Si O O Si Si O O Si O O O O O O Si Si O Si Si O Si Si Si O Si O O O Si Si O O O O O Si Si O O Si Si O O O O O O Si O O O O Si O O O O Si O O O O Hf O O Hf O O O O O O O Hf O O O O O O Hf O O O O Hf O O O Hf Hf O O Hf Hf O O O O O O O O Hf O Hf O Hf Hf O Hf O Hf O Hf O Hf Hf O Hf O O Hf O Hf Hf O O Hf O Hf Tm O O Be Tm O O O O Tm Tm O Be Be O O O Be", "tags": "111010100010011100000100100111111011000101011111000100100001010010110010122222112211112221212122112212111122211111121222122221212111212122211211111111111111111111", "positions_angstrom": [[2.991, 4.97, 10.456], [0.499, 8.182, 10.98], [10.324, 1.512, 10.686], [10.174, 3.996, 5.14], [4.63, 1.941, 11.04], [6.128, 1.006, 5.618], [4.934, 3.217, 11.911], [4.032, 7.667, 8.241], [0.287, 7.834, 7.455], [8.171, 8.088, 7.805], [8.332, 9.315, 14.096], [9.475, 1.37, 5.531], [5.433, 10.312, 6.512], [3.015, 3.809, 9.356], [8.258, 0.269, 12.066], [5.893, 9.22, 13.195], [9.619, 8.668, 8.205], [2.504, 10.096, 6.773], [2.319, 4.42, 5.518], [2.261, 8.677, 5.971], [0.765, 8.012, 5.911], [6.984, 6.81, 9.944], [1.303, 0.606, 6.4], [10.314, 9.224, 5.3], [5.95, 5.833, 12.281], [5.412, 8.695, 6.194], [7.575, 3.194, 5.442], [9.165, 4.039, 12.32], [3.444, 0.924, 13.866], [3.847, 2.461, 9.743], [7.271, 6.358, 11.479], [8.699, 1.371, 10.938], [9.844, 4.037, 9.745], [4.936, 7.294, 6.937], [2.483, 8.332, 14.524], [0.361, 3.018, 10.447], [6.409, 2.52, 7.744], [6.594, 1.3, 8.805], [6.242, 6.45, 7.384], [1.564, 3.051, 9.414], [8.523, 5.543, 8.363], [7.132, 8.21, 13.693], [10.264, 0.127, 6.184], [8.103, 1.211, 9.428], [0.335, 3.811, 11.951], [0.042, 9.171, 12.17], [2.756, 9.918, 13.88], [7.77, 7.669, 12.307], [9.132, 2.937, 5.848], [0.816, 5.0, 5.772], [6.099, 10.469, 7.995], [2.12, 8.386, 10.433], [6.217, 2.586, 6.119], [9.75, 4.507, 8.237], [1.857, 4.552, 18.541], [9.269, 3.171, 7.452], [0.504, 5.069, 7.37], [4.152, 6.164, 6.06], [0.719, 6.55, 5.208], [4.478, 9.208, 10.227], [3.755, 4.588, 6.291], [1.111, 9.941, 18.04], [2.544, 9.824, 8.365], [3.454, 4.271, 7.855], [9.948, 8.554, 9.764], [7.463, 6.754, 8.377], [6.718, 0.435, 18.549], [5.878, 1.252, 10.297], [3.888, 0.28, 6.371], [4.923, 3.544, 5.792], [3.299, 8.722, 9.276], [9.679, 10.195, 7.647], [9.453, 0.736, 19.093], [2.973, 2.544, 20.84], [0.247, 2.536, 21.035], [4.377, 7.785, 21.33], [3.005, 0.787, 22.791], [8.257, 0.787, 22.792], [5.315, 4.342, 13.442], [1.912, 7.53, 18.15], [0.241, 6.032, 21.04], [8.251, 4.286, 22.806], [7.019, 4.665, 18.321], [6.192, 4.468, 15.359], [9.191, 3.145, 16.808], [6.744, 7.275, 14.891], [9.624, 4.282, 21.331], [3.001, 4.284, 22.801], [0.566, 0.781, 22.85], [3.786, 7.922, 15.303], [2.964, 6.03, 20.843], [1.418, 4.141, 15.666], [8.214, 6.03, 20.845], [0.239, 8.146, 17.176], [8.224, 2.546, 20.845], [0.248, 9.53, 21.032], [6.668, 2.439, 16.919], [1.047, 2.149, 18.044], [1.715, 2.535, 22.423], [8.254, 7.783, 22.796], [9.912, 6.161, 17.223], [5.812, 7.79, 22.86], [5.364, 0.771, 17.05], [5.438, 4.171, 17.229], [4.283, 9.598, 17.255], [8.474, 5.313, 11.642], [4.377, 4.286, 21.33], [6.966, 2.538, 22.427], [5.494, 9.535, 21.039], [4.29, 4.226, 19.183], [9.522, 7.898, 19.174], [8.36, 2.789, 11.657], [7.115, 7.712, 18.175], [4.109, 2.545, 17.135], [4.185, 7.803, 19.278], [0.562, 7.784, 22.855], [3.202, 6.07, 18.716], [5.817, 0.786, 22.853], [9.629, 7.781, 21.328], [5.81, 4.286, 22.859], [8.064, 9.456, 18.679], [4.383, 0.788, 21.327], [3.002, 7.783, 22.798], [6.961, 6.035, 22.431], [5.498, 2.539, 21.038], [8.413, 6.098, 18.689], [5.49, 6.038, 21.044], [2.972, 9.385, 18.713], [2.972, 9.534, 20.842], [0.338, 4.198, 17.238], [7.897, 3.102, 15.246], [4.499, 5.959, 17.186], [1.714, 9.531, 22.423], [3.781, 0.811, 19.137], [8.224, 9.534, 20.843], [2.857, 2.66, 18.732], [0.56, 4.282, 22.857], [9.634, 0.782, 21.325], [6.964, 9.535, 22.425], [6.645, 10.062, 15.893], [2.514, 2.138, 14.178], [1.71, 6.03, 22.427], [3.38, 4.596, 13.815], [6.736, 0.548, 13.902], [3.978, 8.987, 12.164], [4.791, 0.867, 14.793], [9.034, 4.067, 13.914], [8.294, 10.069, 15.665], [8.124, 2.56, 18.611], [9.476, 4.326, 19.196], [9.103, 9.432, 16.888], [4.004, 0.835, 12.207], [1.113, 8.272, 15.394], [2.025, 5.584, 12.18], [5.476, 7.841, 16.478], [0.461, 6.644, 11.382], [0.34, 0.782, 18.318], [9.199, 9.625, 12.673], [8.341, 1.12, 15.029], [2.589, 7.524, 13.085], [6.554, 2.532, 13.755], [2.415, 3.605, 14.644]]}, "structure_after_r2SCAN": {"cell_angstrom": [10.5, 10.5, 28.0], "elements": "O Si O O Si O O O O O O O Si Si O O Si Si O O Si O O O O O O Si Si O Si Si O Si Si Si O Si O O O Si Si O O O O O Si Si O O Si Si O O O O O O Si O O O O Si O O O O Si O O O O Hf O O Hf O O O O O O O Hf O O O O O O Hf O O O O Hf O O O Hf Hf O O Hf Hf O O O O O O O O Hf O Hf O Hf Hf O Hf O Hf O Hf O Hf Hf O Hf O O Hf O Hf Hf O O Hf O Hf Tm O O Be Tm O O O O Tm Tm O Be Be O O O Be", "tags": "111010100010011100000100100111111011000101011111000100100001010010110010122222112211112221212122112212111122211111121222122221212111212122211211111111111111111111", "positions_angstrom": [[3.054, 5.061, 10.422], [0.525, 8.192, 10.938], [10.446, 1.564, 10.578], [10.174, 3.996, 5.14], [4.89, 2.148, 11.068], [6.128, 1.006, 5.618], [5.447, 3.473, 11.719], [4.032, 7.667, 8.241], [0.287, 7.834, 7.455], [8.171, 8.088, 7.805], [8.813, 9.554, 14.024], [9.475, 1.37, 5.531], [5.433, 10.312, 6.512], [3.1, 3.872, 9.364], [8.454, 0.425, 12.007], [6.372, 9.435, 13.225], [9.619, 8.668, 8.205], [2.504, 10.096, 6.773], [2.319, 4.42, 5.518], [2.261, 8.677, 5.971], [0.765, 8.012, 5.911], [7.005, 6.966, 9.928], [1.303, 0.606, 6.4], [10.314, 9.224, 5.3], [6.089, 6.227, 12.309], [5.412, 8.695, 6.194], [7.575, 3.194, 5.442], [9.366, 4.232, 12.134], [3.796, 1.127, 13.898], [3.96, 2.59, 9.858], [7.427, 6.579, 11.437], [8.83, 1.503, 10.838], [9.963, 4.08, 9.735], [4.936, 7.294, 6.937], [2.896, 8.537, 14.421], [0.518, 3.059, 10.39], [6.409, 2.52, 7.744], [6.594, 1.3, 8.805], [6.242, 6.45, 7.384], [1.69, 3.062, 9.345], [8.523, 5.543, 8.363], [7.635, 8.428, 13.659], [10.264, 0.127, 6.184], [8.136, 1.305, 9.387], [0.53, 3.898, 11.849], [0.302, 9.384, 12.001], [3.122, 10.124, 13.833], [8.114, 7.82, 12.242], [9.132, 2.937, 5.848], [0.816, 5.0, 5.772], [6.099, 10.469, 7.995], [2.027, 8.083, 10.2], [6.217, 2.586, 6.119], [9.75, 4.507, 8.237], [2.391, 4.989, 18.258], [9.269, 3.171, 7.452], [0.504, 5.069, 7.37], [4.152, 6.164, 6.06], [0.719, 6.55, 5.208], [4.347, 9.225, 10.263], [3.755, 4.588, 6.291], [1.618, 10.374, 17.846], [2.544, 9.824, 8.365], [3.454, 4.271, 7.855], [9.892, 8.482, 9.775], [7.463, 6.754, 8.377], [7.226, 0.869, 18.432], [5.931, 1.22, 10.291], [3.888, 0.28, 6.371], [4.923, 3.544, 5.792], [3.235, 8.669, 9.262], [9.679, 10.195, 7.647], [9.988, 1.173, 18.898], [3.547, 2.992, 20.634], [0.821, 2.984, 20.828], [4.951, 8.233, 21.124], [3.579, 1.235, 22.585], [8.831, 1.236, 22.585], [5.628, 4.571, 13.321], [2.411, 7.97, 18.037], [0.815, 6.48, 20.833], [8.825, 4.734, 22.599], [7.533, 5.087, 18.12], [6.604, 4.806, 15.169], [9.638, 3.526, 16.615], [7.307, 7.549, 14.914], [10.198, 4.73, 21.124], [3.575, 4.732, 22.594], [1.14, 1.229, 22.643], [4.286, 8.176, 15.078], [3.539, 6.478, 20.637], [1.755, 4.503, 15.424], [8.788, 6.478, 20.638], [0.708, 8.535, 17.076], [8.798, 2.994, 20.638], [0.822, 9.978, 20.825], [7.11, 2.824, 16.802], [1.546, 2.581, 17.863], [2.289, 2.983, 22.216], [8.828, 8.231, 22.589], [10.382, 6.565, 17.054], [6.387, 8.238, 22.654], [5.781, 1.19, 16.97], [5.931, 4.595, 17.039], [4.703, 9.992, 17.042], [8.489, 5.393, 11.46], [4.951, 4.734, 21.123], [7.54, 2.986, 22.221], [6.068, 9.983, 20.832], [4.809, 4.66, 18.999], [10.055, 8.326, 18.991], [8.561, 2.907, 11.615], [7.623, 8.146, 18.053], [4.561, 3.004, 16.925], [4.728, 8.243, 19.067], [1.137, 8.232, 22.649], [3.719, 6.508, 18.524], [6.391, 1.234, 22.646], [10.203, 8.229, 21.121], [6.384, 4.734, 22.652], [8.563, 9.9, 18.496], [4.957, 1.236, 21.12], [3.576, 8.231, 22.591], [7.535, 6.484, 22.224], [6.072, 2.987, 20.831], [8.902, 6.519, 18.498], [6.064, 6.486, 20.838], [3.456, 9.806, 18.528], [3.546, 9.982, 20.636], [0.777, 4.601, 17.046], [8.299, 3.397, 15.082], [5.009, 6.383, 17.017], [2.288, 9.979, 22.216], [4.37, 1.258, 18.89], [8.798, 9.982, 20.636], [3.354, 3.118, 18.526], [1.134, 4.73, 22.65], [10.208, 1.231, 21.118], [7.538, 9.983, 22.218], [7.124, 10.397, 15.848], [2.821, 2.297, 14.251], [2.284, 6.478, 22.22], [3.701, 4.722, 13.643], [7.115, 0.807, 13.835], [4.48, 9.122, 12.237], [5.158, 1.09, 14.8], [9.308, 4.404, 13.727], [8.771, 10.405, 15.517], [8.607, 2.969, 18.43], [10.004, 4.752, 19.006], [9.622, 9.848, 16.734], [4.381, 1.103, 12.295], [1.56, 8.466, 15.305], [2.197, 5.821, 12.137], [5.956, 8.278, 16.357], [0.43, 6.747, 11.628], [0.843, 1.209, 18.083], [9.541, 9.905, 12.586], [8.773, 1.429, 14.85], [2.919, 7.747, 12.976], [6.833, 2.769, 13.731], [2.752, 3.805, 14.516]]}, "notes_on_the_results": {"known_limit": "Where our DFT code holds a lanthanide's 4f shell in the core, it uses pslibrary's PAW files with an added f projector. That projector was set by agreement with VASP, so a repeat in VASP isn't wholly independent. "}, "run_times": ["melt and quench of 2 cells with the learned potential PET-MAD, 64 runs (162 atoms): 2,083 to 5,245 s each on 4 vCPUs (AMD EPYC, Intel Xeon).", "r²SCAN relaxation in our DFT code, 128 runs (162 atoms): 116 to 1,040 s each on 16 vCPUs (AMD EPYC, Intel Xeon).", "HSE06 single point in our DFT code, 4 runs (162 atoms): 441 to 1,067 s each on 16 vCPUs (AMD EPYC, Intel Xeon)."]}